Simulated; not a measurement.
{"formula": "K3Ag3Ta2S8", "space_group": "C2/c", "property": "Bader charges", "method": {"name": "r²SCAN+rVV10, with Bader's analysis of the density", "program": "our DFT code", "known_error": "In our tests on over 100 crystals, our DFT code's and VASP's mean charges of an element differed by 0.01 e in the median, and by about 0.3 e at most, in perchlorates, where our DFT code's match a calculation with all the electrons."}, "notes": ["Sites are numbered by element in the order of the structure's list, and are given only where an element's atoms differ by 0.05 e or more.", "A Bader charge is not an oxidation state: in a salt it's usually smaller, and in an alloy it also counts how the atoms share the space.", "Our own script averages the atoms' charges, and gives any maximum of the density on a bond between two like atoms of a non-metal or metalloid to those atoms.", "The values leave out spin–orbit coupling.", "The remaining notes are on the crystal's structure and ground state.", "r²SCAN+rVV10 puts Cu's and Ag's filled d levels too high, so such a compound's gap is typically 0.6 to 1.1 eV too narrow, and can close."], "caution": "The crystal's structure or ground state is in some doubt; see the notes after the results.", "structure": {"cell": {"a": 24.344, "b": 5.942, "c": 13.573, "beta": 118.58}, "sites": [["K", "4a", 0, 0, 0], ["K", "8f", 0.1963, 0.4019, 0.1124], ["Ag", "4e", 0, 0.6644, 0.25], ["Ag", "8f", 0.1309, 0.182, 0.2993], ["Ta", "8f", 0.1294, 0.3166, 0.7825], ["S", "8f", 0.051, 0.4582, 0.1521], ["S", "8f", 0.0961, 0.1152, 0.8904], ["S", "8f", 0.1598, 0.088, 0.6826], ["S", "8f", 0.2142, 0.4766, 0.3992]], "relaxed_in": "r²SCAN+rVV10", "starting_structure": "a measured one from the Crystallography Open Database"}, "values": {"mean_charges_e": {"K": 0.85, "Ag": 0.34, "Ta": 1.99, "S": -0.94}, "charges_of_unlike_sites_e": {"S1": -0.92, "S2": -0.91, "S3": -1.0, "S4": -0.94}, "mean_basin_volumes_Å3": {"K": 22.1, "Ag": 22.6, "Ta": 13.8, "S": 32.8}}, "ground_state": {"method": "r²SCAN+rVV10", "program": "our DFT code", "energy_above_hull_meV_per_atom": 0, "magnetic_order": "none"}, "notes_on_the_results": {"notes": ["The remaining notes are on the crystal's structure and ground state.", "Its volume ends 6% larger and its cell's b ends 6% longer than in the measured structure from which it began, which is beyond the usual error."]}, "run_times": {"this_property": ["Our DFT code, r²SCAN+rVV10 single point with Bader charges (32 atoms, 60 k-points): 32 s on 16 vCPUs (AMD EPYC)."]}}